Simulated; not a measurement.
{"fragment": "NH", "formula": "HN", "face": "NiAl(100)", "about": "Part of a network of reactions for the thermal atomic layer deposition of NiAl on itself. The slab was cut from the crystal at rev-vdW-DF2's lattice (a = 2.881 Å), and is 8.6 Å thick, with its lowest 57% of atoms held and Al outermost. In rev-vdW-DF2 its surface energy is 26% above that of the lowest face that was tried, (110), at chemical potentials midway between those of the film's equilibria with its two neighbouring solids. In rev-vdW-DF2's tests of this slab with Cl, CO and an adatom, a finer k-mesh than the energies' moved an energy of adsorption by up to 0.02 eV (1.4%), a wider cell (where the site was the same) by 0.007 eV (0.4%), and more held layers by 0.03 eV (1.9%), where the percentages are of those energies' mean size.", "method": "Plane-wave PAW DFT. rev-vdW-DF2 made the structures and vibrations, from starts that learned potentials proposed, and r²SCAN+rVV10, optB88-vdW and RPBE are single points on those structures. optB88-vdW is close kin to rev-vdW-DF2, so their agreement shows little, and RPBE has no dispersion, so it binds large fragments too weakly. A star marks what is adsorbed. Each fragment is alone in its cell on a clean face, where a film that grows is crowded and rough. Energies are electronic, with no zero-point energy unless they say so. The slab is Al48Ni36, with its lowest 48 atoms held, in a cell of 1.00 nm² by 25 Å, with a dipole correction. Its k-mesh is 2×2 shifted for structures and 3×3 shifted for energies, which are extrapolated from a Gaussian smearing of 0.2 eV. Each energy had a search for lower electronic states. rev-vdW-DF2's also tested for a magnet, and the other methods have spin only where it found one. Free molecules and solids were relaxed in rev-vdW-DF2 too, in cells and meshes of their own, and each method has one cutoff for them and the slab. Atoms count as bonded within 1.22 times the sum of their covalent radii plus 0.1 Å, and hollows of different stacking aren't told apart. Wavenumbers are with the slab held still, so by the reduced mass the stretch of a bond to one of its atoms is too low, by up to about half where that atom is much the lighter.", "search": "The learned potential PET-MAD relaxed 32 starts, which were made by docking it at random sites. It then tried 16 changes to the lowest. Another learned potential relaxed 48 more starts. DFT relaxed 4 of the proposed structures.", "known_errors": ["Against 9 binding energies of H, O and small molecules on Ru, Rh and Ir, derived from measurements, the mean absolute error was 0.33 eV (29% of the mean size) in rev-vdW-DF2, 0.49 (43%) in r²SCAN+rVV10, 0.33 (29%) in optB88-vdW and 0.29 (25%) in RPBE. In rev-vdW-DF2, all of them were too strong. RPBE's error is mostly that of NH₃ and two alkanes, which it binds too weakly or not at all. In rev-vdW-DF2, 7 differences between them of over 0.2 eV (0.61 on average) were 25% off, and 100% had the right sign. So rev-vdW-DF2 missed our pass mark (0.2 eV and 25%, with differences under 50% off and 85% right in sign). Trends between faces are barely tested. No measured case had a halogen, a precursor or a large ligand, or was on Mo or a compound.", "A random 75 early fragments were searched again, about three times as hard and from another seed. In rev-vdW-DF2 that found a state over 0.1 eV lower (3% of a mean formation energy) in 6 of them, by at most 0.8 eV. The larger ones among them had had about 50 to 65 starts on PET-MAD, where later ones have 112."], "formation_energy_eV": {"reaction": "NH3(g) → NH* + H2(g)", "rev-vdW-DF2": -0.92, "r²SCAN+rVV10": -0.86, "optB88-vdW": -1.09, "RPBE": -0.52, "range": "0.57 eV, 67% of their mean size (0.23 eV without RPBE)", "signs": "agree"}, "in_rev-vdW-DF2": {"bonded": "N to 3 Al", "bonds_to_the_slab_Å": {"N1–Al(s)": [1.92, 2.03, 2.05]}, "own_bonds_Å": {"N1–H2": 1.03}, "bader_charge_e": -1.62, "bader_charges_e": {"N1": -1.97, "H2": 0.35}, "work_function_eV": {"clean": 4.22, "with_it": 3.9}, "largest_move_of_a_slab_atom_Å": 0.59, "wavenumbers_cm-1": "298 338 498 724 831 3335", "poses_and_their_eV_above_it_on_the_structures_mesh": [["N to 3 Al", 0.0], ["N to 2 Al", 0.01], ["N to 4 Al", 0.16]], "structure_Å": "N1 0.00 0.00 1.20; H2 0.00 -0.10 2.23; Al(s) -1.71 0.25 0.10; Al(s) 1.45 0.96 0.16; Al(s) 0.35 -1.49 0.04"}, "run_times": ["a search for a fragment's poses with the learned potential PET-MAD (86 atoms): 114 s on 16 vCPUs (AMD EPYC).", "relaxations with a learned potential, and not DFT (86 atoms): 8 s on one shared H100.", "rev-vdW-DF2 relaxation of a slab, 5 runs (84 to 86 atoms): 47 to 165 s each on 16 vCPUs (AMD EPYC, Intel Xeon).", "rev-vdW-DF2 single point on a slab, with a search for lower electronic states, 4 runs (84 to 86 atoms): 25 to 682 s each on 16 vCPUs (AMD EPYC, Intel Xeon).", "r²SCAN+rVV10 single point on a slab, with a search for lower electronic states, 2 runs (84 to 86 atoms): 214 to 349 s each on 16 vCPUs (Intel Xeon).", "optB88-vdW single point on a slab, with a search for lower electronic states, 2 runs (84 to 86 atoms): 37 to 54 s each on 16 vCPUs (AMD EPYC).", "RPBE single point on a slab, with a search for lower electronic states, 2 runs (84 to 86 atoms): 28 to 58 s each on 16 vCPUs (AMD EPYC, Intel Xeon).", "rev-vdW-DF2 force constants of an adsorbate by finite differences in the DFT code (86 atoms): 180 s on 16 vCPUs (Intel Xeon)."]}